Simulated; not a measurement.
{"formula": "CsSnBr3", "space_group": "P4/mbm", "property": "electric field gradients and quadrupole couplings", "method": {"name": "r²SCAN+rVV10", "program": "dft", "known_error": "In our tests on 74 crystals, 83 quadrupole couplings of various elements lay typically 10% from the measured ones, and within 25% four times in five, though small ones can be far off."}, "notes": ["The gradients are for atoms at rest. Vzz is the tensor's principal value of largest size. A coupling is the size of eQVzz/h, for the isotope's tabulated quadrupole moment Q (Stone, IAEA, INDC(NDS)-0833, 2021). A site's number counts its element's sites in the structure's order.", "Spin–orbit coupling is left out, which can move the gradients at and beside Sn. In our tests it moved some heavy elements' by next to nothing, and Bi's in Bi₂Se₃ by over half.", "The remaining notes are on the crystal's structure and ground state.", "With spin–orbit coupling a gap in r²SCAN+rVV10 is usually too narrow, so it needn't be nearer the real one than the gap without."], "caution": "The crystal's structure or ground state is in some doubt; see the notes after the results.", "structure": {"cell": {"a": 8.068, "c": 5.842}, "sites": [["Cs", "2c", 0, 0.5, 0.5], ["Sn", "2a", 0, 0, 0], ["Br", "2b", 0, 0, 0.5], ["Br", "4g", 0.2024, 0.7024, 0]], "relaxed_in": "r²SCAN+rVV10", "starting_structure": "a calculated one from the Alexandria database"}, "values": {"sites": {"Cs": {"Vzz_1e21_V_per_m2": 4.61, "asymmetry": 0.26, "isotope": "133Cs", "quadrupole_coupling_size_MHz": 0.382, "highest_NQR_line_MHz": 0.081}, "Sn": {"Vzz_1e21_V_per_m2": 0.153, "asymmetry": 0.0}, "Br1": {"Vzz_1e21_V_per_m2": 23.2, "asymmetry": 0.0, "Vzz_axis": "along c (towards a neighbouring Sn)", "isotope": "79Br", "quadrupole_coupling_size_MHz": 173, "highest_NQR_line_MHz": 86.5}, "Br2": {"Vzz_1e21_V_per_m2": 22.3, "asymmetry": 0.0, "Vzz_axis": "at right angles to c (towards a neighbouring Sn)", "isotope": "79Br", "quadrupole_coupling_size_MHz": 167, "highest_NQR_line_MHz": 83.4}}}, "ground_state": {"method": "r²SCAN+rVV10", "program": "dft", "energy_above_hull_meV_per_atom": 1, "magnetic_order": "none"}, "notes_on_the_results": {"notes": ["By Löwdin's projections, Br1's p orbital along the axis of Vzz holds 1.63 electrons, and the two across it 1.88 each on average; Br2's p orbital along the axis of Vzz holds 1.64 electrons, and the two across it 1.88 each on average. These counts move charge from anions to cations, so they compare only between sites with like neighbours, and to about 0.03 electron. In our tests such counts followed large changes of a gradient, but not always those of about 10%.", "The remaining notes are on the crystal's structure and ground state.", "At its size, the gap in r²SCAN+rVV10 is typically 20 to 40% too narrow, by our tests, and can be under half the real one."]}, "run_times": {"this_property": ["r²SCAN+rVV10 single point with electric field gradients (10 atoms, 175 k-points): 25 s on 4 vCPUs (Intel Xeon).", "r²SCAN+rVV10 single point (10 atoms, 175 k-points): 45 s on 4 vCPUs (Intel Xeon).", "Together these used 4.7 vCPU-minutes."]}}